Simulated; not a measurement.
{"formula": "Sc4CSb2", "space_group": "I4/mmm", "property": "a calculation that gave no result", "of": {"calculation": "magnetocrystalline anisotropy", "settings": {"functional": "r2SCAN", "self-consistent": false}}, "method": {"name": "magnetocrystalline anisotropy, for the crystal as relaxed in r²SCAN", "program": "dft"}, "caution": "The crystal's structure or ground state is in some doubt; see the notes after the results.", "structure": {"cell": {"a": 4.441, "c": 14.855}, "sites": [["Sc", "4c", 0, 0.5, 0], ["Sc", "4e", 0, 0, 0.1542], ["C", "2a", 0, 0, 0], ["Sb", "4e", 0, 0, 0.3555]], "relaxed_in": "r²SCAN", "starting_structure": "a calculated one from the Open Quantum Materials Database"}, "ground_state": {"method": "r²SCAN", "program": "dft", "energy_above_hull_meV_per_atom": 0, "magnetic_order": "ferromagnetic", "kind_of_order_is_decided_in_this_method": false}, "notes_on_the_results": {"notes": ["The anisotropy is not settled, since the spins' response to spin–orbit coupling could not be solved.", "The remaining notes are on the crystal's structure and ground state.", "The magnetic order is undecided, since the lowest states are too close to rank with confidence. DFT often gives a metal weak moments that the real one lacks, so this one's may not be real."]}, "run_times": {"this_calculation": ["r²SCAN single point with force-theorem magnetic anisotropy, stopped by an error (7 atoms, 432 k-points, spin-polarised): 22 s on 16 vCPUs (AMD EPYC)."]}}